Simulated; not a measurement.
{"formula": "MgNb3S6", "space_group": "P6_322", "property": "phonon-limited electrical resistivity", "method": {"name": "Harmonic phonons and their coupling to the electrons by linear response in r²SCAN, without spin–orbit coupling, and then the Boltzmann equation, whose result our own script scales to the converged plasma energy", "program": "dft", "known_error": "In our tests it gave 0.35 to 1.6 times the measured resistivities of 37 compounds, and typically 0.85 times."}, "notes": ["The mesh of phonons stands for a supercell 12 Å wide. The electrons' smearing of 0.4 eV, with which the phonons were calculated, can hide a weak charge-density wave. For the sums over the Fermi surface, the phonons and their coupling were interpolated onto a much denser mesh.", "The resistivity that is given without an axis is the inverse of the conductivity's mean over directions, the mean free path is a mean too, and the plasma energy a root mean square.", "In our tests on 20 superconductors, λ in r²SCAN was typically 1.5 times the value inferred from experiment."], "caution": "Some of these results are doubtful; see the notes after them.", "values": {"resistivity_300K_microohm_cm": 80, "resistivity_by_axis_300K_microohm_cm": {"a": 63, "c": 170}, "resistivity_rise_300K_percent_per_K": 0.39, "resistivity_77K_microohm_cm": 9.3, "resistivity_of_8nm_wire_along_best_of_three_axes_300K_microohm_cm": 86, "current_weighted_mean_free_path_300K_nm": 4.4, "drude_lifetime_300K_fs": 10, "electronic_thermal_conductivity_by_wiedemann_franz_300K_W_per_m_K": 9.2, "plasma_energy_eV": 2.4, "plasma_energy_by_axis_eV": {"a": 2.8, "c": 1.5}, "root_mean_square_fermi_speed_1e6_m_per_s": 0.36, "states_of_both_spins_at_fermi_level_per_eV_per_atom": 0.34, "electron_phonon_coupling_lambda": 0.44, "transport_electron_phonon_coupling": 0.44, "phonon_energy_below_which_half_of_the_transport_coupling_lies_meV": 19, "phonon_energy_below_which_half_of_the_resistivity_at_77K_lies_meV": 18}, "structure": {"cell": {"a": 5.822, "c": 12.894}, "sites": [["Mg", "2c", "1/3", "2/3", 0.25], ["Nb", "2a", 0, 0, 0], ["Nb", "4f", "1/3", "2/3", 0.502], ["S", "12i", -0.0001, 0.3322, 0.3793]], "relaxed_in": "r²SCAN", "starting_structure": "a guess, made by putting other elements into another crystal's structure, and relaxing or resizing it with learned potentials"}, "ground_state": {"method": "r²SCAN", "program": "dft", "energy_above_hull_meV_per_atom": 0, "magnetic_order": "none"}, "notes_on_the_results": {"notes": ["In μΩ cm, the resistivity is 1207 times the transport coupling, λ_tr, over the square of the plasma energy in eV, times 0.92 for how fully 300 K excites the phonons, and times 0.96 for the rest: the current favours the states that scatter least, and the bands change within kT of the Fermi level. The rise with temperature and the value at 77 K are by Ziman's formula, which at 77 K lay 10 to 80% above the full Boltzmann equation in our tests.", "The wire is a square one along a, the best of three directions at right angles, whose walls scatter every electron diffusely. Wires in other directions may differ: in our two tests on cubic metals, they gave up to 7% more in NiAl, and about twice as much in ReO₃.", "The mean free path isn't scaled to the converged plasma energy, and its convergence with the mesh for the Fermi surface wasn't checked. With an eighth of the points on the mesh for the Fermi surface, the resistivity comes out 3% lower, and changes by up to 3% along single directions, and the wire's differs by 2%. The full mesh's density of states is within 3% of the converged one. The phonons' own mesh wasn't refined. At q = (0, 0, 0.5) and q = (0.5, 0, 0.5) in the reciprocal axes of the cell that is given, where a distortion would double the primitive cell, the phonons are merely interpolated, so an instability there could be missed."]}, "run_times": {"this_property": ["r²SCAN single point (20 atoms, 32 k-points): 13 s on 4 vCPUs (Intel Xeon).", "r²SCAN single point (20 atoms, 324 k-points): 16 s on 16 vCPUs (Intel Xeon).", "r²SCAN relaxation (20 atoms, 147 k-points, 4 steps): 15 s on 16 vCPUs (Intel Xeon).", "r²SCAN DFPT electron–phonon coupling with its ground state, Boltzmann resistivity and Eliashberg equations (20 atoms, 108 k-points, 4-point q-mesh, 2,048-point fine k- and q-mesh): 27 min on 60 vCPUs (Intel Xeon).", "Together these used 28 vCPU-hours."]}}